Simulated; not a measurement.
{"formula": "RbBaF6", "space_group": "Pm-3", "property": "altermagnetism and spin splitting", "method": {"name": "r²SCAN", "program": "dft", "known_error": "Its classing of a given order agreed with a second analysis for all 137 antiferromagnets in our tests, so it is as sure as the calculated order and structure."}, "notes": ["In the calculated order, spins are parallel out to 1.96 Å, and opposed in 5/9 of the F–F pairs at 3.17 Å and in half at 4.49 Å. The real crystal's pattern can be another.", "The remaining notes are on the crystal's structure and ground state.", "Where the moments lie on non-metals, the gap in r²SCAN can be far narrower than a hybrid functional's.", "r²SCAN can choose the wrong magnetic order, or give one to a crystal that really has none."], "structure": {"cell": {"a": 5.133}, "sites": [["Rb", "1a", 0, 0, 0], ["Ba", "1b", 0.5, 0.5, 0.5], ["F", "6f", 0.3087, 0, 0.5]], "relaxed_in": "r²SCAN", "starting_structure": "a calculated one from the Alexandria database"}, "values": {"is_altermagnet": false, "largest_spin_moment_within_a_sphere_μB": 0.48}, "ground_state": {"method": "r²SCAN", "program": "dft", "energy_above_hull_meV_per_atom": 0, "magnetic_order": "antiferromagnetic"}, "notes_on_the_results": {"notes": ["It isn't an altermagnet, since a translation takes one spin's atoms to the other's, which makes the two spins' bands the same at every k-point. None of the orders that were searched is one."]}}